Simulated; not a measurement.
{"formula": "CdGeTeO6", "space_group": "P-31c", "property": "relaxed structure and formation energy", "method": {"name": "r²SCAN", "program": "dft", "known_error": "On oxides and halides in our tests, it missed measured formation enthalpies by 0.07 eV per atom and volumes by 1% on average. Its competing phases and elements may have used any of our builds. Put on one zero, their energies agreed within 0.13 meV per atom in nine of ten, but about one magnetic run in fifty ended in another state."}, "notes": ["A learned potential took the relaxation's first steps, and DFT finished it. No distortion of lower symmetry was looked for, except any that an order of spins or orbitals brings, so the crystal may be unstable against one.", "The values with spin–orbit coupling rest on a further run, with no atom moved. All the others leave it out.", "The hull is built from a list of measured and predicted phases of these elements, in the same method. Most of those were relaxed by a learned potential and then loosely by DFT, which in a few left the potential's cell as it was.", "The gap in r²SCAN is typically 20 to 30% too narrow, by our tests."], "values": {"formation_energy_eV_per_atom": -1.441, "energy_above_hull_meV_per_atom": 0, "cohesive_energy_eV_per_atom": 4.14, "band_gap_eV": 2.78, "gap_is_direct": false, "least_direct_gap_eV": 2.87, "density_g_per_cm3": 6.3, "volume_Å3_per_atom": 11.96, "magnetic_order": "none", "formation_energy_with_spin_orbit_eV_per_atom": -1.432, "band_gap_with_spin_orbit_eV": 2.78, "least_direct_gap_with_spin_orbit_eV": 2.86, "dimensions_of_bonding": 3, "is_polar": false, "nearest_neighbours_Å": {"Ge–O": 1.9, "Te–O": 1.93, "Cd–O": 2.33}, "neighbours": {"Cd": "6 O at 2.33 Å [CdO₆ octahedron]", "Ge": "6 O at 1.90 Å [GeO₆ octahedron, angles 82 to 95°]", "Te": "6 O at 1.93 Å [TeO₆ octahedron, angles 80 to 95°]", "O": "1 Ge at 1.90 Å, 1 Te at 1.93 Å (Ge–O–Te 99°) and 1 Cd at 2.33 Å"}, "shortest_distances_of_other_pairs_Å": {"Cd–Ge": 3.8}, "lowest_mixture_of_other_formulas": [{"formula": "CdTeO4", "space_group": "Pbcn", "share_of_atoms": 0.667, "formation_energy_eV_per_atom": -1.19, "structure_is_by_analogy": true}, {"formula": "GeO2", "space_group": "P4_2/mnm", "share_of_atoms": 0.333, "formation_energy_eV_per_atom": -1.818, "structure_is_from": "the Materials Project"}], "energy_above_that_mixture_meV_per_atom": -41}, "structure": {"cell": {"a": 5.05, "c": 9.75}, "sites": [["Cd", "2b", 0, 0, 0], ["Ge", "2c", "1/3", "2/3", 0.25], ["Te", "2d", "2/3", "1/3", 0.25], ["O", "12i", 0.0046, 0.3731, 0.1418]], "relaxed_in": "r²SCAN", "before_relaxation": {"source": "a calculated one from the Alexandria database", "space_group": "P-31c", "cell": {"a": 5.124, "c": 9.916}, "sites": [["Cd", "2b", 0, 0, 0], ["Ge", "2c", "1/3", "2/3", 0.25], ["Te", "2d", "2/3", "1/3", 0.25], ["O", "12i", 0.0043, 0.3738, 0.1417]]}}, "notes_on_the_results": {"notes": ["Through its 6 O, Cd shares corners with 6 Ge and 6 Te. Through its 6 O, Ge shares edges with 3 Te, and corners with 6 Cd. Through its 6 O, Te shares edges with 3 Ge, and corners with 6 Cd.", "The formation energy is relative to hcp Cd, diamond Ge, trigonal Te and O₂ molecules.", "Another structure of this formula, one from OQMD in space group P312, is level with the crystal, and has nearly the same volume.", "No moments survive from a start with parallel spins.", "The band gap is indirect, from a point near k = (0.37, 0.25, 0.2) to Γ. The least direct gap lies at Γ. Here k is in the reciprocal axes of the conventional cell."]}, "run_times": {"relaxation_and_ground_state": ["The learned potential PET-MAD, first guess at the structure, which DFT may not use (18 atoms): 10 s on 4 vCPUs (AMD EPYC).", "r²SCAN single point, 3 runs (18 atoms): from 9 s (32 k-points) to 21 s (256 k-points) on 4 vCPUs (Intel Xeon), summing to 51 s.", "r²SCAN relaxation (18 atoms, 48 k-points, 6 steps): 17 s on 4 vCPUs (Intel Xeon).", "r²SCAN single point with band energies, 2 runs (18 atoms, 48 k-points): 21 s (bands at 43 k-points) and 32 s (bands at 52 k-points) on 4 vCPUs (Intel Xeon).", "r²SCAN+SOC single point with band energies (18 atoms, 32 k-points, bands at 10 k-points): 11 s on 16 vCPUs (Intel Xeon).", "Together these used 12 vCPU-minutes."]}}